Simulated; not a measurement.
{"formula": "Fe2VS3", "space_group": "P2_1/m", "property": "electric field gradients and quadrupole couplings", "method": {"name": "r²SCAN+rVV10", "program": "dft", "known_error": "In our tests on 74 crystals, none a known magnet or with a U, 83 quadrupole couplings lay typically 10% from the measured ones, but small ones can be far off, and in four salts with nearly degenerate d orbitals Fe's Mössbauer splittings were mostly 1.6 to 3 times too large."}, "notes": ["The gradients are for atoms at rest. Vzz is the tensor's principal value of largest size. A coupling is the size of eQVzz/h, for the isotope's tabulated quadrupole moment Q (Stone, IAEA, INDC(NDS)-0833, 2021). A site's number counts its element's sites in the structure's order.", "The gradients are those of the magnetic state, whose order, uneven filling of the orbitals or slight distortion can give a site a gradient or an asymmetry that the structure's symmetry forbids. Where it makes a site's atoms differ, the largest is given. An NQR line leaves out the hyperfine field of that order, which would split it.", "The remaining notes are on the crystal's structure and ground state.", "r²SCAN's large moments can open a gap in a chalcogenide or pnictide of Fe, Co or Ni that is really a metal, as FeSe is, though a real gap may also be over twice as wide.", "r²SCAN+rVV10 can choose the wrong magnetic order, or give one to a crystal that really has none.", "r²SCAN puts the magnetic metals Cr, Fe and Co too low in energy beside many of their compounds, so this crystal's energy above the hull may be too high."], "caution": "Some of these results are doubtful; see the notes after them.", "values": {"sites": {"Fe1": {"Vzz_1e21_V_per_m2": 3.44, "asymmetry": 0.13}, "Fe2": {"Vzz_1e21_V_per_m2": -6.45, "asymmetry": 0.34}, "V": {"Vzz_1e21_V_per_m2": 1.35, "asymmetry": 0.38, "Vzz_axis": "at 39° to its shortest bond (to S)", "isotope": "51V", "quadrupole_coupling_size_MHz": 1.7, "highest_NQR_line_MHz": 0.359}, "S1": {"Vzz_1e21_V_per_m2": -1.85, "asymmetry": 0.71, "isotope": "33S", "quadrupole_coupling_size_MHz": 3.1, "highest_NQR_line_MHz": 1.67}, "S2": {"Vzz_1e21_V_per_m2": -3.54, "asymmetry": 0.94, "isotope": "33S", "quadrupole_coupling_size_MHz": 5.94, "highest_NQR_line_MHz": 3.38}, "S3": {"Vzz_1e21_V_per_m2": -4.09, "asymmetry": 0.91, "isotope": "33S", "quadrupole_coupling_size_MHz": 6.87, "highest_NQR_line_MHz": 3.88}}}, "structure": {"cell": {"a": 6.791, "b": 3.439, "c": 9.193, "beta": 97.53}, "sites": [["Fe", "2e", 0.063, 0.25, 0.4284], ["Fe", "2e", 0.6236, 0.25, 0.0847], ["V", "2e", 0.2306, 0.25, 0.7107], ["S", "2e", 0.5599, 0.25, 0.8334], ["S", "2e", 0.7172, 0.25, 0.4771], ["S", "2e", 0.9455, 0.25, 0.1781]], "relaxed_in": "r²SCAN+rVV10", "starting_structure": "a guess, made by putting other elements into a known structure and scaling its cell"}, "ground_state": {"method": "r²SCAN+rVV10", "program": "dft", "energy_above_hull_meV_per_atom": 78, "magnetic_order": "antiferromagnetic"}, "notes_on_the_results": {"notes": ["By Löwdin's projections, V's d orbitals hold 3.87 electrons, and dxy + dx²−y² − (dxz + dyz)/2 − dz² is +0.06, with z along the axis of Vzz. These counts move charge from anions to cations, so they compare only between sites with like neighbours, and to about 0.03 electron. A positive imbalance makes Vzz more positive, but uneven p orbitals, which aren't counted, often outweigh it.", "Where the asymmetry is near 1, Vzz's sign and axis say little."]}, "run_times": {"this_property": ["r²SCAN+rVV10 single point with electric field gradients (24 atoms, 84 k-points, spin-polarised): 39 s on 16 vCPUs (AMD EPYC).", "r²SCAN+rVV10 single point (24 atoms, 84 k-points, spin-polarised): 50 s on 16 vCPUs (AMD EPYC).", "Together these used 24 vCPU-minutes."]}}